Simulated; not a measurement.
{"formula": "BaPtIO6", "space_group": "P312", "property": "refractive index and optical absorption", "method": {"name": "r²SCAN by independent particles, moved to HSE06's gap, without excitons, local fields, phonons or spin–orbit coupling", "program": "dft", "known_error": "We have no test on magnets, and in our tests on 54 other crystals with direct gaps over 1.2 eV, it missed the refractive index measured below the gap by 3% on average."}, "notes": ["Spin–orbit coupling, which is left out, may change the gap and this spectrum.", "The onsets share the error of HSE06's gap. We have no test on such magnets, and in our tests on 44 magnetic insulators of 3d metals HSE06 missed the measured gap by 0.7 eV on average.", "The remaining notes are on the crystal's structure and ground state.", "The ground state's two gaps alone don't show whether spin–orbit coupling has inverted the bands.", "With spin–orbit coupling a gap in r²SCAN is usually too narrow, unless the bands are inverted, so it needn't be nearer the real one than the gap without.", "r²SCAN can choose the wrong magnetic order, or give one to a crystal that really has none."], "caution": "Some of these results are doubtful; see the notes after them.", "structure": {"cell": {"a": 5.351, "c": 5.828}, "sites": [["Ba", "1a", 0, 0, 0], ["Pt", "1d", "1/3", "2/3", 0.5], ["I", "1f", "2/3", "1/3", 0.5], ["O", "6l", 0.0028, 0.3733, 0.6905]], "relaxed_in": "r²SCAN", "starting_structure": "a calculated one from the Alexandria database"}, "values": {"refractive_index_at_long_wavelengths": 2.32, "electronic_permittivity": 5.4, "refractive_index_at_589_nm": 2.13, "refractive_index_at_589_nm_by_polarisation": {"across c": 2.26, "along c": 1.86}, "birefringence_at_long_wavelengths": 0.142, "birefringence_at_589_nm": 0.398, "abbe_number": null, "onset_of_direct_absorption_at_1_per_μm_eV": 1.36, "onset_above_band_gap_eV": 0.05, "onset_of_direct_absorption_at_10_per_μm_eV": 1.38, "direct_absorption_at_589_nm_per_μm": 5.6, "efficiency_of_an_ideal_solar_cell_0.5_μm_thick_by_direct_absorption_percent": 18.9}, "ground_state": {"method": "r²SCAN", "program": "dft", "energy_above_hull_meV_per_atom": 114, "magnetic_order": "antiferromagnetic"}, "notes_on_the_results": {"notes": ["Every transition is moved up by 0.77 eV, which makes the least direct gap 1.36 eV, as in HSE06. The band gap in HSE06 is 1.31 eV, and without phonons nothing is absorbed between the two.", "The transition across r²SCAN's least direct gap is weak: its Kane energy 2|p|²/m is 0.04 eV, as a mean over polarisations (0.00 across c and 0.13 along c). No transition at that point up to 3.0 eV higher has a mean Kane energy of 1 eV.", "Up to 8 eV, the mean ε₂, smoothed by 0.1 eV, has 9 peaks, of which the lowest in energy and the most prominent are 2.8 at 1.4 eV, 3.0 at 2.8 eV, 5.3 at 5.7 eV and 6.0 at 6.7 eV.", "Light of 589 nm lies above the direct gap, so the index there is the real part of a complex one, which we haven't tested and which can change fast with the wavelength. The mean index rises by 0.0492 from 656 to 486 nm, for an Abbe number of 23.1, which doesn't count, since the crystal absorbs at or near those wavelengths.", "The mean indices, the absorption, its onsets and the efficiency are from n and k averaged over the three principal polarisations, whose permittivities are the eigenvalues of the complex tensor. The electronic permittivity is the mean of those eigenvalues in the static limit, and so needn't be the mean index squared. At 589 nm the three polarisations have indices of 1.86, 2.26 and 2.26, and coefficients 4πk/λ of 3.6, 6.6 and 6.6 per μm. Where the polarisations differ much, a real film or powder can be far from their mean, depending on its grains' size and orientation.", "Sunlight (AM1.5G) offers 35.6 mA/cm² above the band gap of 1.31 eV, of which a film 500 nm thick on a mirror, with no reflection at its front, absorbs 20.5. With only the radiative loss of a perfect absorber with that gap, a film's efficiency would be 18.9%. That is as uncertain as the absorption near the edge.", "The shift exceeds the gap that it corrects, so the strength of the absorption near the edge is uncertain. Where that absorption is strong, the index is uncertain too, even at long wavelengths. In a magnet one shift for all transitions is crude, and those within an ion's own shell, which colour many such crystals, are missing. If p, d or f levels of Pt and I form a band edge, spin–orbit coupling mixes them, which can brighten a weak or forbidden transition, though not one that parity forbids.", "The remaining notes are on the crystal's structure and ground state.", "Each spin is spread over several atoms or lies between them. The spin density's absolute value adds up to 1.09 μB per formula unit, and the moments within atomic spheres, without their signs, to 0.89. The state that counts as parallel spins has a net moment of 1.00 μB per formula unit.", "Where a spin is spread over several atoms, as here, the gap in r²SCAN was typically about half of HSE06's in our tests."]}, "run_times": {"this_property": ["HSE06 single point with band energies (18 atoms, 32 k-points, bands at 2 k-points, spin-polarised): 1.9 min on 16 vCPUs (Intel Xeon).", "r²SCAN single point with independent-particle optics, 2 runs (18 atoms, 196 k-points, spin-polarised): 94 s (1 k-point for the optics, 45 empty bands) and 80 min (80 empty bands, k·p interpolation between the k-points) on 4 vCPUs (Intel Xeon).", "Together these used 5.9 vCPU-hours."]}}